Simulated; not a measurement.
{"formula": "BaO", "space_group": "Fm-3m", "property": "Seebeck coefficient against doping and temperature", "of": {"carriers": "electrons"}, "method": {"name": "Boltzmann equation at a constant relaxation time, on r²SCAN's bands with spin–orbit coupling", "program": "The DFT code and BoltzTraP2 26.3.1", "known_error": "In our only tests with gaps over 1 eV in r²SCAN, on three oxides and TiCoSb, whose gaps reach 2.2 eV, it fell short of all 14 measured coefficients, typically by a third."}, "notes": ["BoltzTraP2 interpolated the bands from 183 k-points that symmetry leaves distinct, and misses further points near the edges by about 1 meV.", "Each mass is that of one parabolic band with as many electrons and the same conductivity or Seebeck coefficient.", "While one sign of carrier conducts, the coefficient depends on how the relaxation time changes with energy, and not on its length. The second set of values has scattering in proportion to the density of states, which in doped crystals missed measurements by more, nearly always falling short, and sometimes had the wrong sign.", "The highest power factor is sought among the dopings of 10¹⁷ to 10²¹ per cm³ that give the coefficient the carriers' own sign, and leave the Fermi level within 0.5 eV of the gap.", "Doping only moves the Fermi level in the static crystal's bands, which is crude at 10²¹ per cm³. Phonon drag and polarons are left out, and whether the crystal can be so doped or so heated isn't calculated.", "The remaining notes are on the crystal's structure and ground state.", "The gap in r²SCAN is typically 20 to 30% too narrow, by our tests."], "structure": {"cell": {"a": 5.544}, "sites": [["Ba", "4a", 0, 0, 0], ["O", "4b", 0.5, 0.5, 0.5]], "relaxed_in": "r²SCAN", "starting_structure": "a measured one from the Crystallography Open Database"}, "values": {"net_doping_per_cm3": [1e+18, 1e+19, 1e+20, 1e+21], "seebeck_coefficient_microvolt_per_K": {"300 K": [-515, -319, -140, -36], "600 K": [-605, -408, -216, -70], "900 K": [-658, -460, -266, -100]}, "seebeck_coefficient_with_scattering_by_density_of_states_microvolt_per_K": {"300 K": [-467, -273, -105, -23], "600 K": [-559, -362, -175, -47], "900 K": [-612, -414, -222, -70]}, "conductivity_over_relaxation_time_1e18_per_ohm_m_s": {"300 K": [0.055, 0.55, 5.5, 53], "600 K": [0.055, 0.55, 5.5, 53], "900 K": [0.054, 0.54, 5.4, 53]}, "fermi_level_above_the_conduction_band_bottom_eV": {"300 K": [-0.09, -0.03, 0.06, 0.3], "600 K": [-0.23, -0.11, 0.02, 0.29], "900 K": [-0.4, -0.22, -0.03, 0.28]}, "conductivity_mass_in_electron_masses": {"300 K": [0.51, 0.51, 0.51, 0.53], "600 K": [0.51, 0.52, 0.52, 0.53], "900 K": [0.52, 0.52, 0.52, 0.54]}, "seebeck_mass_in_electron_masses": {"300 K": [1.2, 1.2, 1.2, 1.2], "600 K": [1.2, 1.2, 1.2, 1.2], "900 K": [1.2, 1.2, 1.2, 1.2]}, "highest_power_factor_over_relaxation_time_1e10_W_per_m_K2_s": {"300 K": 11, "600 K": 30, "900 K": 55}, "doping_at_that_power_factor_per_cm3": {"300 K": 1e+20, "600 K": 3e+20, "900 K": 6e+20}, "seebeck_coefficient_at_that_power_factor_microvolt_per_K": {"300 K": -129, "600 K": -133, "900 K": -133}, "gap_of_these_bands_eV": 2.34}, "ground_state": {"method": "r²SCAN", "program": "dft", "energy_above_hull_meV_per_atom": 0, "magnetic_order": "none"}, "notes_on_the_results": {"notes": ["The bands have a gap of 2.34 eV, against a gap of 2.38 eV without spin–orbit coupling.", "Within 0.3 eV of their bottom, the conduction bands have minima at X (3 valleys). Valleys with a barrier of under 15 meV between them count as one."]}, "run_times": {"this_property": ["r²SCAN+SOC single point with band energies, 3 runs (2 atoms, 6×6×6 k-mesh): from 5 s (bands at 108 k-points) to 8 s (bands at 62 k-points) on 4 vCPUs, summing to 19 s.", "BoltzTraP2, band interpolation and Boltzmann transport (2 atoms, 4 bands, 183 irreducible k-points): 9 s on 4 vCPUs (Intel Xeon).", "BoltzTraP2, band interpolation and search for valleys (2 atoms, 4 bands, 183 irreducible k-points): 8 s on 4 vCPUs (Intel Xeon).", "Together these used 2.4 vCPU-minutes."]}}